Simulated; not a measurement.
{"formula": "Ir3InAl2", "space_group": "P4/mmm", "property": "orbital make-up of the electronic states", "method": {"name": "r²SCAN, with Löwdin's projections of the states", "program": "our DFT code", "known_error": "In our tests on 61 crystals, our DFT code and VASP agreed within 0.05 eV on a centre and 1 point on a share nine times in ten, but another choice of orbitals often changes a share by 10 to 60% of itself, and typically moves a centre by 0.1 eV, or by 0.3 for an early metal's d and 0.7 for a metal's p."}, "notes": ["Our DFT code projects the states on free atoms' orbitals, made orthogonal by Löwdin's method, and our own script averages over energy, so counts and shares are approximate.", "A shell's centre is the mean energy of the middle 80% of its filled states, over all its element's atoms, and its marks are the means around their 10% and 90% points. Its count includes its share of the bonds, so a formally empty shell has one too.", "Energies are from the Fermi level, and states are counted down to −12 eV, or −17 for In 5s, In 5p and Al 3p. A shell may have gaps between its marks, so its centre is a mean and needn't be a level. Weight in a distant band can pull a mark far out, and the centre too.", "Densities of states are of both spins, and are converged to about 5%, except beside narrow peaks and in dips. Those at the Fermi level are averaged over about 0.1 eV, so beside a steep edge they take in its tail.", "The rest of the states lies in shells that aren't named, such as most elements' outer s, or in no orbital, as between the atoms. Most metals' empty p shells aren't projected on, so their neighbours' counts and shares take in part of that weight.", "These states are calculated without spin–orbit coupling, which would split In 5p and Ir 5d."], "structure": {"cell": {"a": 2.979, "c": 9.847}, "sites": [["Ir", "1a", 0, 0, 0], ["Ir", "2g", 0, 0, 0.3039], ["In", "1d", 0.5, 0.5, 0.5], ["Al", "2h", 0.5, 0.5, 0.1566]], "relaxed_in": "r²SCAN", "starting_structure": "a calculated one from the Alexandria database"}, "values": {"filled_shells": {"Ir 5d": {"electrons_per_atom": 8.2, "centre_eV": -3.22, "lower_mark_eV": -5.9, "upper_mark_eV": -1.3}, "In 5s": {"electrons_per_atom": 0.9, "centre_eV": -7.4, "lower_mark_eV": -10.3, "upper_mark_eV": -4.2}, "In 5p": {"electrons_per_atom": 2.1, "centre_eV": -4.71, "lower_mark_eV": -8.9, "upper_mark_eV": -1.4}, "Al 3p": {"electrons_per_atom": 2.1, "centre_eV": -5.05, "lower_mark_eV": -8.8, "upper_mark_eV": -1.7}}, "states_at_the_fermi_level_per_eV_per_atom": 0.3, "mean_states_per_eV_per_atom_in_ranges_from_the_fermi_level": {"−1.5 to 0 eV": 0.45, "−0.3 to 0 eV": 0.26, "0 to 0.3 eV": 0.26, "0 to 1.5 eV": 0.31}, "shares_at_the_fermi_level_percent": {"Ir 5d": 68, "Al 3p": 11, "In 5p": 7, "In 5s": 1, "the rest": 13}, "states_at_the_fermi_level_per_eV_per_atom_of_its_element": {"Ir 5d": 0.41, "In 5s": 0.011, "In 5p": 0.13, "Al 3p": 0.095}}, "ground_state": {"method": "r²SCAN", "program": "our DFT code", "energy_above_hull_meV_per_atom": 17, "magnetic_order": "none"}, "notes_on_the_results": {"notes": ["Within 1.5 eV of the Fermi level the density of states, per eV and atom and averaged over about 0.1 eV, is highest (0.84) at the lower end of that range. Within 1.5 eV of the Fermi level it is lowest (0.17) at +0.80 eV."]}, "run_times": {"this_property": ["Our DFT code, r²SCAN single point with density of states (6 atoms, 576 k-points, 3,388-point k-mesh for the density of states): 28 s on 4 vCPUs (AMD EPYC)."]}}